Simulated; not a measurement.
{"step": "CCCHCHCO* → CCHCHCC* + O*", "face": "Ir(100)", "about": "Part of a network of reactions for the thermal atomic layer deposition of Ir on itself. The slab was cut from the crystal at rev-vdW-DF2's lattice (a = 3.859 Å), and is 7.7 Å thick, with its lowest 60% of atoms held. In rev-vdW-DF2 its surface energy is 22% above that of the lowest face that was tried, (111). In rev-vdW-DF2's tests of this slab with Cl, CO and an adatom, a finer k-mesh than the energies' moved an energy of adsorption by up to 0.009 eV (0.5%), a wider cell (where the site was the same) by 0.02 eV (0.9%), and more held layers by 0.06 eV (3.3%), where the percentages are of those energies' mean size. This face is as it was cut. A real clean Ir(100) takes on a denser, nearly hexagonal top layer, which many adsorbates undo, and which wasn't calculated.", "method": "Plane-wave PAW DFT in our DFT code. rev-vdW-DF2 made the structures and vibrations, from starts that learned potentials proposed, and r²SCAN+rVV10, optB88-vdW and RPBE are single points on those structures. optB88-vdW is close kin to rev-vdW-DF2, so their agreement shows little, and RPBE has no dispersion, so it binds large fragments too weakly. A star marks what is adsorbed. Each fragment is alone in its cell on a clean face, where a film that grows is crowded and rough. Energies are electronic, with no zero-point energy unless they say so. The slab is Ir80, with its lowest 48 atoms held, in a cell of 1.19 nm² by 25 Å, with a dipole correction. Its k-mesh is 2×2 shifted for structures and 3×3 shifted for energies, which are extrapolated from a Gaussian smearing of 0.2 eV. Each energy had a search for lower electronic states. rev-vdW-DF2's also tested for a magnet, and the other methods have spin only where it found one. Wavenumbers are with the slab held still, so by the reduced mass the stretch of a bond to one of its atoms is too low, by up to about half where that atom is much the lighter. Reactants and products are each at their lowest found, and apart, from runs that aren't among those timed here. Atoms count as bonded within 1.22 times the sum of their covalent radii plus 0.1 Å, and hollows of different stacking aren't told apart.", "search": "The learned potential PET-MAD began 18 scans and 40 guesses with the bonds half made, and refined the lowest, which it also tried at 24 other places. Another learned potential climbed from 32 copies of the lowest tops. DFT tried 4 of the lowest paths, and a lower one may exist. Moves between sites and conformers are taken to be faster than the step. One calculator jumped between all these structures, which is the likely cause of any warning on its trajectory's energy.", "known_errors": ["Against 15 barriers of small molecules on Ru, Rh, Ir and NiAl, derived from measurements (three are those of functionals that match molecular beams, one of them RPBE), the mean absolute error was 0.41 eV (46% of the mean size) in rev-vdW-DF2, 0.50 (55%) in r²SCAN+rVV10, 0.35 (39%) in optB88-vdW and 0.16 (18%) in RPBE. On average rev-vdW-DF2 put the 7 from the gas 0.56 eV (77%) too low, the 5 splittings on the surface 0.29 eV (31%) too low and the 3 recombinations 0.28 eV (22%) too high. In rev-vdW-DF2, 29 differences between them of over 0.2 eV (0.87 on average) were 58% off, and 86% had the right sign. So rev-vdW-DF2 missed our pass mark (0.2 eV and 25%, with differences under 50% off and 85% right in sign). RPBE met it. Trends between faces are barely tested. No measured case had a halogen, a precursor or a large ligand, or was on Mo or a silicide.", "A random 162 steps were searched again on PET-MAD alone, about three times as hard and from another seed. In rev-vdW-DF2 its top was over 0.1 eV lower (about 14% of a typical barrier) in 24, and that much higher in 11. Only 10 of the lower ones were converged saddles that lead to the products, and those were at most 0.5 eV lower.", "As a test of the program alone, VASP made r²SCAN+rVV10 single points on the same structures for 1099 steps of smaller fragments without spin. Its barriers differed from our DFT code's by a mean 0.004 eV (0.6% of their mean size), and by at most 0.03."], "outcome": "The top is a saddle that was converged on DFT's forces, with a negative curvature along its mode. DFT relaxations from its two sides gave the structures before and after it. Those could stop at 0.05 eV/Å, so either may be a shelf and no true minimum.", "top_above_the_reactants_eV": {"rev-vdW-DF2": 0.8, "r²SCAN+rVV10": 0.77, "optB88-vdW": 0.84, "RPBE": 1.07, "range": "0.30 eV, 34% of their mean size (0.07 eV without RPBE)"}, "reaction_energy_eV": {"rev-vdW-DF2": 0.25, "r²SCAN+rVV10": 0.1, "optB88-vdW": 0.25, "RPBE": 0.46, "range": "0.36 eV, 136% of their mean size (0.15 eV without RPBE)", "signs": "agree"}, "rates": {"about": "By transition-state theory, at kT/h over the highest in free energy of the top and the two sides, with no tunnelling, diffusion or count of equivalent paths. Where two fragments meet, a constant is per site, and is to be multiplied by both coverages. The adsorbate's atoms vibrate harmonically on a rigid slab, with imaginary modes and those under 50 cm⁻¹ raised to that, which understates the entropy of what is loosely bound.", "°C": [200, 300, 400], "forward": {"rev-vdW-DF2_zero_point_change_to_the_top_eV": -0.06, "rev-vdW-DF2_prefactor_over_the_top_at_300_°C_per_s": "1.5e+12", "log10_rate_constant_per_s": {"rev-vdW-DF2": [4.2, 5.6, 6.6], "r²SCAN+rVV10": [4.6, 5.9, 6.9], "optB88-vdW": [3.8, 5.3, 6.3], "RPBE": [1.4, 3.3, 4.6], "range": [3.2, 2.6, 2.3], "range_without_RPBE": [0.8, 0.6, 0.6]}}, "backward": {"rev-vdW-DF2_zero_point_change_to_the_top_eV": -0.03, "rev-vdW-DF2_prefactor_over_the_top_at_300_°C_per_s": "4.4e+12", "log10_rate_constant_per_s": {"rev-vdW-DF2": [7.0, 8.0, 8.7], "r²SCAN+rVV10": [5.8, 7.0, 7.9], "optB88-vdW": [6.6, 7.7, 8.4], "RPBE": [6.4, 7.5, 8.3], "range": [1.2, 1.0, 0.8], "range_without_RPBE": [1.2, 1.0, 0.8]}}}, "in_rev-vdW-DF2": {"apart": {"CCCHCHCO*": "C to 2 Ir (×2); C to 1 Ir (×3)", "CCHCHCC*": "C to 2 Ir (×3); C to 1 Ir (×2)", "O*": "O to 2 Ir"}, "along_the_path": {"before": {"eV_against_the_top_on_the_structures_mesh": -0.7, "parting_C7–O8_Å": 1.37, "bonded": "C to 4 Ir; C to 2 Ir (×2); C to 1 Ir (×2); O to 1 Ir"}, "top": {"eV_against_the_top_on_the_structures_mesh": 0.0, "parting_C7–O8_Å": 2.0, "bonded": "C to 3 Ir; C to 2 Ir (×2); C to 1 Ir (×2); O to 2 Ir"}, "after": {"eV_against_the_top_on_the_structures_mesh": -0.6, "parting_C7–O8_Å": 3.0, "bonded": "C to 2 Ir (×3); C to 1 Ir (×2); O to 2 Ir"}}, "at_the_top": {"bonds_to_the_slab_Å": {"C1–Ir(s)": [2.02, 2.03, 2.5], "C2–Ir(s)": [2.03, 2.16], "C3–Ir(s)": [2.23], "C5–Ir(s)": [2.23], "C7–Ir(s)": [1.91, 2.06], "O8–Ir(s)": [2.02, 2.05]}, "own_bonds_Å": {"C1–C2": 1.44, "C2–C3": 1.44, "C3–H4": 1.1, "C3–C5": 1.5, "C5–H6": 1.09, "C5–C7": 1.42}, "bader_charge_e": -1.33, "bader_charges_e": {"C1": -0.3, "C2": -0.24, "C3": -0.04, "H4": 0.08, "C5": -0.04, "H6": 0.09, "C7": -0.17, "O8": -0.72}, "work_function_eV": {"clean": 5.81, "with_it": 5.33}, "d_band_centre_of_the_bonded_atoms_when_clean_eV": -2.02, "largest_move_of_a_slab_atom_Å": 0.17, "wavenumbers_cm-1": "366i 215 280 328 354 378 411 426 434 476 505 533 561 678 802 867 891 1032 1186 1227 1289 1361 3036 3054", "structure_Å": "C1 0.00 0.00 1.19; C2 -0.08 1.40 1.51; C3 0.87 2.30 2.13; H4 1.55 1.87 2.88; C5 0.83 3.79 2.12; H6 1.44 4.28 2.89; C7 -0.09 4.57 1.37; O8 0.04 6.56 1.48; Ir(s) 1.37 -1.04 0.11; Ir(s) -1.35 -1.04 0.10; Ir(s) -1.45 1.68 0.05; Ir(s) 1.52 1.68 0.09; Ir(s) 1.50 4.37 0.08; Ir(s) -1.46 4.37 0.06; Ir(s) 1.41 7.08 0.11; Ir(s) -1.39 7.09 0.10"}}, "run_times": ["a search for a fragment's poses with the learned potential PET-MAD (88 atoms): 822 s on 16 vCPUs (AMD EPYC).", "a search for a step's saddles with the learned potential PET-MAD (88 atoms): 600 s on 16 vCPUs (Intel Xeon).", "rev-vdW-DF2 search for a saddle and its ends in our DFT code, with the learned potential PET-MAD choosing the steps, 2 runs (88 atoms): 541 to 1,718 s each on 16 vCPUs (AMD EPYC, Intel Xeon).", "rev-vdW-DF2 relaxation of a slab in our DFT code (80 atoms): 58 s on 16 vCPUs (Intel Xeon).", "rev-vdW-DF2 single point on a slab in our DFT code, with a search for lower electronic states, 3 runs (80 to 88 atoms): 29 to 1,131 s each on 16 vCPUs (AMD EPYC, Intel Xeon).", "r²SCAN+rVV10 single point on a slab in our DFT code, with a search for lower electronic states, 2 runs (80 to 88 atoms): 193 to 207 s each on 16 vCPUs (AMD EPYC).", "optB88-vdW single point on a slab in our DFT code, with a search for lower electronic states, 2 runs (80 to 88 atoms): 49 to 100 s each on 16 vCPUs (AMD EPYC).", "RPBE single point on a slab in our DFT code, with a search for lower electronic states, 2 runs (80 to 88 atoms): 56 to 79 s each on 16 vCPUs (AMD EPYC).", "searches for saddles and their ends with a learned potential, and not DFT (88 atoms): 12 s on one shared H100.", "rev-vdW-DF2 force constants of an adsorbate by finite differences in our DFT code, 2 runs (88 atoms): 661 to 2,077 s each on 16 vCPUs (Intel Xeon)."]}